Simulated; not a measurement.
{"subject": "Diffusion of Ru along the Σ11 (332)[1-10] symmetric tilt boundary of Mo (bcc)", "series": ["Solutes and the host's own atoms diffusing along the Σ11 (332)[1-10] symmetric tilt boundary of Mo (bcc), in which the moving element changes", "Diffusion of Ru along grain boundaries of Mo (bcc), in which the boundary changes", "Diffusion of Ru along the Σ11 (332)[1-10] symmetric tilt boundary of metals, in which the host changes"], "method": "Plane-wave PAW r²SCAN in our DFT code, at a cutoff of 450 eV, with no spin–orbit coupling, zero-point energy, tunnelling or entropy. The periodic cell has 152 sites and one defect, 10.3 Å from its images. Its size is fixed, as are the atoms at its second boundary, 13.0 Å away. The perfect crystal's cell has 128 sites, and meshes that are about as dense. A learned potential proposed the defect's forms and the hops between them, some of several atoms at once, within about 4.5 Å of the boundary. An optimiser of ours then relaxed on r²SCAN's forces the forms that might be lowest, and the forms and saddles of the lowest routes, aiming at 0.03 eV/Å, on 4 k-points and with a Gaussian smearing of 0.25 eV. Those runs had no spin. It passed by those of the host's hops that the potential, corrected by the case's DFT results, put about 0.3 eV or more under their route's top. Hops in which atoms pass from site to site in a ring round the cell were left out. Each relaxed hop was traced from end to end, in steps that move no atom by more than about 1 Å, so a short one may have no points but its ends and its top. No frequencies were calculated. Each energy is a single point on 24 k-points, with a search for lower electronic states, extrapolated from a smearing of 0.15 eV. There the program solves a few k-points and interpolates to the rest, and the search's trials take a coarser mesh. The other methods are such single points on r²SCAN's deciding structures, on 24 k-points, scaled to their own volume of Mo: PBEsol (360 eV, lengths × 0.9932) and RPBE (360 eV, lengths × 1.008). Lengths, charges and moments are r²SCAN's. A route is a chain of hops that carries Ru on without end, at least partly along the named direction, and its migration barrier is its highest point over that defect's lowest form. A guest and its vacancy or extra atom travel together, within about half the cell's width, so routes on which they part are left out. Each activation energy counts from the lowest state in its own cell, so where the boundary binds the mover it can have a higher one than the crystal and still carry more. An activation energy adds the cost of forming that defect from the lowest state of Ru in the same cell, with the host's atoms taken from or given to the perfect crystal.", "known_errors": "In random cases without a gap, a second search, twice as hard and on another potential, changed the easiest direction's value by 0.03 eV on average (2% of the mean value), and by over 0.1 eV in 4 of 32, and the other direction's by 0.02 eV on average (1% of the mean value), and by over 0.1 eV in 3 of 32. In tests, mostly of metals' grain boundaries, a new search in a cell of about twice the area changed the easiest direction's value by 0.15 eV on average (8% of the mean value), and by over 0.1 eV in 7 of 12, and the other direction's by 0.13 eV on average (6% of the mean value), and by over 0.1 eV in 3 of 11. One ordered boundary or interface at 0 K isn't a real one, which is more disordered and has many routes.", "lab_check": "This sort missed its lab check, of activation energies in metals. Differences between guests in one metal were off by 0.41 eV, or 148% of their measured size. Differences between metals' self-diffusion were off by 0.50 eV, or 54% of their measured size. Most guests' measurements are of the triple product, which includes segregation, and were compared with the route's top over the guest in the perfect crystal. The median of three of our higher-energy boundaries stood for a polycrystal. Each was taken in its easiest direction, though a real polycrystal needs the harder ones too.", "clean_boundary": {"method": "r²SCAN", "crystal": "bcc", "sigma": 11, "disorientation_deg": 50.48, "energy_J_m2": 1.934, "excess_volume_A": 0.22, "work_of_separation_J_m2": 4.58, "roomiest_hole_radius_A": 2.0, "roomiest_hole_radius_in_the_bulk_A": 1.76, "repeat_in_coincidence_cells": 1, "found_by": "A search of 5,443 trials on interatomic potentials, ranked by the learned PET-MAD, varied the grains' slide, the boundary's number of atoms and its repeat, at the crystal's composition. r²SCAN relaxed the lowest candidates, and this is the lowest of those that ended soundly, or the simplest that ties with it. Another form lies within 3% of its energy."}, "in_the_perfect_crystal": [{"defect": "Ru on a site", "searched": {"PET-MAD": {"starts": 5, "forms": 1}, "r²SCAN": {"forms": 1}}, "forms": [{"form": "A", "Ru": {"neighbours_A": {"Mo": [2.74, 2.74, 2.74, 2.74, 2.74, 2.74, 2.74, 2.75, 3.12, 3.12, 3.12, 3.12, 3.12, 3.12]}, "next_atom_beyond_those_A": 4.45, "Voronoi_volume_A3": 15.7, "from_the_nearest_Mo_site_A": 0.0, "Bader_charge_e": -0.86}, "over_the_lowest_form_eV": {"r²SCAN": 0.0}}], "lowest_form_over_the_lowest_state_of_Ru_here_eV": {"r²SCAN": 0.0, "PBEsol": 0.0, "RPBE": 0.0}}, {"defect": "Ru in place of Mo, with one Mo vacancy", "searched": {"PET-MAD": {"starts": 25, "forms": 5, "paths": 10}, "r²SCAN": {"forms": 2, "paths": 2, "further_tops_looked_at": 1}}, "forms": [{"form": "A", "Ru": {"neighbours_A": {"Mo": [2.69, 2.71, 2.72, 2.72, 2.73, 2.73, 2.73, 3.11, 3.12, 3.12, 3.13, 3.13, 3.13]}, "next_atom_beyond_those_A": 4.44, "Voronoi_volume_A3": 17.0, "from_the_nearest_Mo_site_A": 0.01, "Bader_charge_e": -0.82}, "emptiest_Mo_site_before_it_was_emptied": {"neighbours_A": {"Mo": [2.73, 2.73, 2.73, 2.73, 2.73, 2.73, 2.73, 2.73, 3.15, 3.15, 3.15, 3.15, 3.15, 3.15]}, "next_atom_beyond_those_A": 4.46, "Voronoi_volume_A3": 15.6}, "nearest_atom_to_that_site_now_A": 2.69, "Ru_to_that_A": 2.74, "over_the_lowest_form_eV": {"r²SCAN": 0.0}}, {"form": "B", "Ru": {"neighbours_A": {"Mo": [2.69, 2.69, 2.7, 2.7, 2.77, 2.77, 2.77, 2.77, 3.12, 3.12, 3.12, 3.12, 3.18]}, "next_atom_beyond_those_A": 4.39, "Voronoi_volume_A3": 15.9, "from_the_nearest_Mo_site_A": 0.05, "Bader_charge_e": -0.93}, "emptiest_Mo_site_before_it_was_emptied": {"neighbours_A": {"Mo": [2.73, 2.73, 2.73, 2.73, 2.73, 2.73, 2.73, 2.73, 3.15, 3.15, 3.15, 3.15, 3.15, 3.15]}, "next_atom_beyond_those_A": 4.46, "Voronoi_volume_A3": 15.6}, "nearest_atom_to_that_site_now_A": 2.7, "Ru_to_that_A": 3.1, "over_the_lowest_form_eV": {"r²SCAN": 0.2}}], "lowest_form_over_the_lowest_state_of_Ru_here_eV": {"r²SCAN": 2.68, "PBEsol": 2.62, "RPBE": 2.41}, "main_hops": [{"hop": 1, "between_forms": ["A", "A"], "atoms_that_move_A": [["Ru", 2.75]], "Ru_at_the_top": {"neighbours_A": {"Mo": [2.65, 2.65, 2.65, 2.65, 2.65, 2.65]}, "next_atom_beyond_those_A": 3.34, "Voronoi_volume_A3": 19.0, "Bader_charge_e": -0.61}, "top_over_its_two_ends_eV": {"r²SCAN": [1.16, 1.16]}, "top_over_the_lowest_form_eV": {"r²SCAN": 1.16}}, {"hop": 2, "between_forms": ["A", "B"], "atoms_that_move_A": [["Mo", 2.67]], "Mo_at_the_top": {"neighbours_A": {"Mo": [2.62, 2.63, 2.68, 2.69, 2.72], "Ru": [2.64]}, "next_atom_beyond_those_A": 3.24, "Voronoi_volume_A3": 19.2, "Bader_charge_e": 0.22}, "top_over_its_two_ends_eV": {"r²SCAN": [1.24, 1.05]}, "top_over_the_lowest_form_eV": {"r²SCAN": 1.24}}], "lowest_route_in_any_direction": {"hops_in_a_repeat": 5, "repeat_A": 2.74, "highest_hop": 2, "migration_barrier_eV": {"r²SCAN": 1.24, "PBEsol": 1.13, "RPBE": 1.09}}}, {"defect": "Ru as an interstitial, or on a site beside an interstitial Mo atom", "not_calculated": "The learned potential put this defect's forms, and any routes that it found, over 1 eV above another's."}], "at_the_boundary": [{"defect": "Ru on a site", "searched": {"PET-MAD": {"starts": 23, "forms": 7}, "r²SCAN": {"forms": 2}}, "forms": [{"form": "A", "Ru": {"height_A": 0.67, "neighbours_A": {"Mo": [2.52, 2.55, 2.64, 2.65, 2.66, 2.84, 2.94, 2.95, 2.97, 2.97, 2.98, 3.11]}, "next_atom_beyond_those_A": 4.21, "Voronoi_volume_A3": 15.3, "from_the_nearest_Mo_site_A": 0.07, "Bader_charge_e": -0.94}, "over_the_lowest_form_eV": {"r²SCAN": 0.0}}], "lowest_form_over_the_lowest_state_of_Ru_here_eV": {"r²SCAN": 0.0, "PBEsol": 0.0, "RPBE": 0.0}}, {"defect": "Ru in place of Mo, with one Mo vacancy", "searched": {"PET-MAD": {"starts": 188, "forms": 191, "paths": 484}, "r²SCAN": {"forms": 17, "paths": 11, "further_tops_looked_at": 31}}, "forms": [{"form": "A", "Ru": {"height_A": 0.67, "neighbours_A": {"Mo": [2.45, 2.53, 2.58, 2.66, 2.66, 2.78, 2.93, 2.93, 2.93, 2.94, 3.07]}, "next_atom_beyond_those_A": 4.17, "Voronoi_volume_A3": 15.2, "from_the_nearest_Mo_site_A": 0.12, "Bader_charge_e": -1.0}, "emptiest_Mo_site_before_it_was_emptied": {"height_A": 0.65, "neighbours_A": {"Mo": [2.53, 2.55, 2.66, 2.66, 2.66, 2.92, 2.92, 3.0, 3.0, 3.01, 3.01, 3.11]}, "next_atom_beyond_those_A": 4.18, "Voronoi_volume_A3": 15.6}, "nearest_atom_to_that_site_now_A": 2.28, "Ru_to_that_A": 3.04, "over_the_lowest_form_eV": {"r²SCAN": 0.0}}, {"form": "B", "Ru": {"height_A": 0.63, "neighbours_A": {"Mo": [2.43, 2.55, 2.58, 2.67, 2.77, 2.77, 2.86, 2.86, 2.93, 2.93, 3.12]}, "next_atom_beyond_those_A": 4.15, "Voronoi_volume_A3": 15.2, "from_the_nearest_Mo_site_A": 0.22, "Bader_charge_e": -0.97}, "emptiest_Mo_site_before_it_was_emptied": {"height_A": 1.87, "neighbours_A": {"Mo": [2.53, 2.66, 2.67, 2.68, 2.71, 2.71, 2.81, 2.81, 3.09, 3.09, 3.11, 3.15]}, "next_atom_beyond_those_A": 3.78, "Voronoi_volume_A3": 15.5}, "nearest_atom_to_that_site_now_A": 1.56, "Ru_to_that_A": 2.54, "host_atoms_well_off_their_sites": 1, "over_the_lowest_form_eV": {"r²SCAN": 0.97}}, {"form": "C", "Ru": {"height_A": 1.0, "neighbours_A": {"Mo": [2.7, 2.73, 2.77, 2.78, 2.79, 2.8, 2.96, 3.09, 3.14, 3.18, 3.27, 3.33, 3.36]}, "next_atom_beyond_those_A": 3.69, "Voronoi_volume_A3": 18.5, "from_the_nearest_Mo_site_A": 0.18, "Bader_charge_e": -0.69}, "emptiest_Mo_site_before_it_was_emptied": {"height_A": 0.65, "neighbours_A": {"Mo": [2.53, 2.55, 2.66, 2.66, 2.66, 2.92, 2.92, 3.0, 3.0, 3.01, 3.01, 3.11]}, "next_atom_beyond_those_A": 4.18, "Voronoi_volume_A3": 15.6}, "nearest_atom_to_that_site_now_A": 2.28, "Ru_to_that_A": 2.72, "over_the_lowest_form_eV": {"r²SCAN": 1.06}}, {"form": "D", "Ru": {"height_A": 1.06, "neighbours_A": {"Mo": [2.64, 2.67, 2.71, 2.75, 2.77, 2.84, 2.88, 2.91, 3.02, 3.19, 3.2, 3.22, 3.35]}, "next_atom_beyond_those_A": 4.0, "Voronoi_volume_A3": 17.0, "from_the_nearest_Mo_site_A": 0.22, "Bader_charge_e": -0.82}, "emptiest_Mo_site_before_it_was_emptied": {"height_A": 0.65, "neighbours_A": {"Mo": [2.53, 2.55, 2.66, 2.66, 2.66, 2.92, 2.92, 3.0, 3.0, 3.01, 3.01, 3.11]}, "next_atom_beyond_those_A": 4.18, "Voronoi_volume_A3": 15.6}, "nearest_atom_to_that_site_now_A": 2.31, "Ru_to_that_A": 3.0, "over_the_lowest_form_eV": {"r²SCAN": 1.08}}, {"form": "E", "Ru": {"height_A": 1.68, "neighbours_A": {"Mo": [2.6, 2.69, 2.7, 2.71, 2.77, 2.78, 2.8, 2.98, 3.12, 3.12, 3.27]}, "next_atom_beyond_those_A": 3.5, "Voronoi_volume_A3": 17.6, "from_the_nearest_Mo_site_A": 0.21, "Bader_charge_e": -0.81}, "emptiest_Mo_site_before_it_was_emptied": {"height_A": 0.65, "neighbours_A": {"Mo": [2.53, 2.55, 2.66, 2.66, 2.66, 2.92, 2.92, 3.0, 3.0, 3.01, 3.01, 3.11]}, "next_atom_beyond_those_A": 4.18, "Voronoi_volume_A3": 15.6}, "nearest_atom_to_that_site_now_A": 2.34, "Ru_to_that_A": 2.34, "over_the_lowest_form_eV": {"r²SCAN": 1.23}}, {"form": "F", "Ru": {"height_A": 0.67, "neighbours_A": {"Mo": [2.51, 2.55, 2.66, 2.67, 2.91, 2.91, 2.92, 2.98, 2.99, 3.0, 3.08]}, "next_atom_beyond_those_A": 4.16, "Voronoi_volume_A3": 17.7, "from_the_nearest_Mo_site_A": 0.04, "Bader_charge_e": -0.86}, "emptiest_Mo_site_before_it_was_emptied": {"height_A": 0.96, "neighbours_A": {"Mo": [2.66, 2.66, 2.78, 2.81, 2.81, 2.87, 3.0, 3.0, 3.24, 3.24, 3.25, 3.25, 3.25, 3.43]}, "next_atom_beyond_those_A": 3.78, "Voronoi_volume_A3": 17.8}, "nearest_atom_to_that_site_now_A": 2.44, "Ru_to_that_A": 2.63, "over_the_lowest_form_eV": {"r²SCAN": 1.32}}, {"form": "G", "Ru": {"height_A": 1.16, "neighbours_A": {"Mo": [2.66, 2.67, 2.67, 2.71, 2.76, 2.76, 2.86, 2.86, 3.07, 3.13, 3.13, 3.14]}, "next_atom_beyond_those_A": 3.52, "Voronoi_volume_A3": 16.7, "from_the_nearest_Mo_site_A": 0.24, "Bader_charge_e": -0.81}, "emptiest_Mo_site_before_it_was_emptied": {"height_A": 0.96, "neighbours_A": {"Mo": [2.66, 2.66, 2.78, 2.81, 2.81, 2.87, 3.0, 3.0, 3.24, 3.24, 3.25, 3.25, 3.25, 3.43]}, "next_atom_beyond_those_A": 3.78, "Voronoi_volume_A3": 17.8}, "nearest_atom_to_that_site_now_A": 2.38, "Ru_to_that_A": 3.27, "over_the_lowest_form_eV": {"r²SCAN": 1.63}}], "lowest_form_over_the_lowest_state_of_Ru_here_eV": {"r²SCAN": 1.65, "PBEsol": 1.71, "RPBE": 1.57}, "main_hops": [{"hop": 1, "between_forms": ["B", "E"], "atoms_that_move_A": [["Ru", 2.34], ["Mo", 1.06]], "Ru_at_the_top": {"height_A": 0.76, "neighbours_A": {"Mo": [2.47, 2.63, 2.63, 2.79, 2.98, 2.99, 3.06, 3.07, 3.17]}, "next_atom_beyond_those_A": 3.45, "Voronoi_volume_A3": 18.9, "Bader_charge_e": -0.62}, "top_over_its_two_ends_eV": {"r²SCAN": [0.93, 0.67]}, "top_over_the_lowest_form_eV": {"r²SCAN": 1.9}}, {"hop": 2, "between_forms": ["F", "C"], "atoms_that_move_A": [["Ru", 2.7]], "Ru_at_the_top": {"height_A": 0.63, "neighbours_A": {"Mo": [2.6, 2.61, 2.67, 2.68, 2.73, 2.91, 3.14, 3.21]}, "next_atom_beyond_those_A": 3.28, "Voronoi_volume_A3": 19.7, "Bader_charge_e": -0.66}, "top_over_its_two_ends_eV": {"r²SCAN": [0.64, 0.9]}, "top_over_the_lowest_form_eV": {"r²SCAN": 1.96}}, {"hop": 3, "between_forms": ["D", "C"], "atoms_that_move_A": [["Mo", 2.68]], "Mo_at_the_top": {"height_A": 0.11, "neighbours_A": {"Mo": [2.36, 2.59, 2.59], "Ru": [2.58]}, "next_atom_beyond_those_A": 2.96, "Voronoi_volume_A3": 18.4, "Bader_charge_e": 0.21}, "top_over_its_two_ends_eV": {"r²SCAN": [0.89, 0.91]}, "top_over_the_lowest_form_eV": {"r²SCAN": 1.97}}, {"hop": 4, "between_forms": ["G", "D"], "atoms_that_move_A": [["Mo", 2.25]], "Mo_at_the_top": {"height_A": 0.65, "neighbours_A": {"Mo": [2.57, 2.68, 2.74, 2.8, 2.92, 3.04], "Ru": [2.67]}, "next_atom_beyond_those_A": 3.33, "Voronoi_volume_A3": 20.0, "Bader_charge_e": 0.2}, "top_over_its_two_ends_eV": {"r²SCAN": [0.44, 0.99]}, "top_over_the_lowest_form_eV": {"r²SCAN": 2.06}}], "lowest_route_along_[1-10]": {"hops_in_a_repeat": 16, "repeat_A": {"[1-10]": 4.46, "[11-3]": 0.0}, "highest_hop": 4, "migration_barrier_eV": {"r²SCAN": 2.06, "PBEsol": 2.02, "RPBE": 1.86}}, "lowest_route_along_[11-3]": {"hops_in_a_repeat": 30, "repeat_A": {"[1-10]": 0.0, "[11-3]": 5.23}, "highest_hop": 1, "migration_barrier_eV": {"r²SCAN": 1.9, "PBEsol": 1.76, "RPBE": 1.65}}}, {"defect": "Ru as an interstitial, or on a site beside an interstitial Mo atom", "searched": {"PET-MAD": {"starts": 146, "forms": 88, "paths": 1318}, "r²SCAN": {"forms": 21, "paths": 7, "further_tops_looked_at": 70}}, "forms": [{"form": "A", "Ru": {"height_A": 0.75, "neighbours_A": {"Mo": [2.36, 2.37, 2.39, 2.64, 2.65, 2.73, 2.73, 2.86, 2.86]}, "next_atom_beyond_those_A": 3.33, "Voronoi_volume_A3": 13.9, "from_the_nearest_Mo_site_A": 1.86, "Bader_charge_e": -0.89}, "over_the_lowest_form_eV": {"r²SCAN": 0.0}}, {"form": "B", "Ru": {"height_A": 0.81, "neighbours_A": {"Mo": [2.34, 2.38, 2.4, 2.63, 2.63, 2.75, 2.75, 2.85, 2.86]}, "next_atom_beyond_those_A": 3.26, "Voronoi_volume_A3": 13.9, "from_the_nearest_Mo_site_A": 1.87, "Bader_charge_e": -0.89}, "over_the_lowest_form_eV": {"r²SCAN": 0.05}}, {"form": "C", "Ru": {"height_A": 0.76, "neighbours_A": {"Mo": [2.36, 2.38, 2.39, 2.64, 2.66, 2.72, 2.73, 2.85, 2.86]}, "next_atom_beyond_those_A": 3.33, "Voronoi_volume_A3": 13.9, "from_the_nearest_Mo_site_A": 1.86, "Bader_charge_e": -0.89}, "over_the_lowest_form_eV": {"r²SCAN": 0.08}}, {"form": "D", "Ru": {"height_A": 2.15, "neighbours_A": {"Mo": [2.36, 2.36, 2.43, 2.61, 2.61, 2.78, 2.78, 2.86, 2.86]}, "next_atom_beyond_those_A": 3.23, "Voronoi_volume_A3": 14.0, "from_the_nearest_Mo_site_A": 1.36, "Bader_charge_e": -0.91}, "host_atoms_well_off_their_sites": 2, "over_the_lowest_form_eV": {"r²SCAN": 0.2}}, {"form": "E", "Ru": {"height_A": 0.66, "neighbours_A": {"Mo": [2.55, 2.57, 2.58, 2.62, 2.64, 2.81, 2.9, 2.91, 2.99, 3.01, 3.07, 3.14]}, "next_atom_beyond_those_A": 4.19, "Voronoi_volume_A3": 15.3, "from_the_nearest_Mo_site_A": 0.14, "Bader_charge_e": -0.93}, "Mo_atom_farthest_off_a_site": {"height_A": 0.78, "neighbours_A": {"Mo": [2.32, 2.37, 2.5, 2.68, 2.7, 2.78, 2.79, 2.82, 2.83]}, "next_atom_beyond_those_A": 3.21, "Voronoi_volume_A3": 14.2, "from_the_nearest_Mo_site_A": 1.83}, "Ru_to_that_A": 4.25, "host_atoms_well_off_their_sites": 1, "over_the_lowest_form_eV": {"r²SCAN": 0.4}}, {"form": "F", "Ru": {"height_A": 0.3, "neighbours_A": {"Mo": [2.38, 2.5, 2.5, 2.57]}, "next_atom_beyond_those_A": 2.84, "Voronoi_volume_A3": 16.1, "from_the_nearest_Mo_site_A": 0.85, "Bader_charge_e": -0.76}, "Mo_atom_farthest_off_a_site": {"height_A": 0.7, "neighbours_A": {"Ru": [2.38], "Mo": [2.4, 2.41, 2.69, 2.69, 2.74, 2.74, 2.85, 2.85]}, "next_atom_beyond_those_A": 3.37, "Voronoi_volume_A3": 14.2, "from_the_nearest_Mo_site_A": 1.82}, "Ru_to_that_A": 2.38, "host_atoms_well_off_their_sites": 1, "over_the_lowest_form_eV": {"r²SCAN": 0.94}}, {"form": "G", "Ru": {"height_A": 0.39, "neighbours_A": {"Mo": [2.4, 2.41, 2.43, 2.59, 2.68, 2.89, 2.94]}, "next_atom_beyond_those_A": 3.02, "Voronoi_volume_A3": 15.4, "from_the_nearest_Mo_site_A": 1.21, "Bader_charge_e": -0.81}, "Mo_atom_farthest_off_a_site": {"height_A": 0.42, "neighbours_A": {"Ru": [2.41], "Mo": [2.46, 2.47, 2.54, 2.71, 2.83, 2.93, 3.08, 3.08, 3.11]}, "next_atom_beyond_those_A": 3.45, "Voronoi_volume_A3": 15.5, "from_the_nearest_Mo_site_A": 1.26}, "Ru_to_that_A": 2.41, "host_atoms_well_off_their_sites": 1, "over_the_lowest_form_eV": {"r²SCAN": 1.08}}, {"form": "H", "Ru": {"height_A": 0.67, "neighbours_A": {"Mo": [2.6, 2.6, 2.66, 2.66, 2.67, 2.85, 2.91, 2.91, 2.93, 2.99, 3.0, 3.1, 3.11]}, "next_atom_beyond_those_A": 4.24, "Voronoi_volume_A3": 15.5, "from_the_nearest_Mo_site_A": 0.06, "Bader_charge_e": -0.84}, "Mo_atom_farthest_off_a_site": {"height_A": 1.7, "neighbours_A": {"Mo": [2.46, 2.5, 2.53, 2.53, 2.66, 2.81, 3.08], "Ru": [3.0]}, "next_atom_beyond_those_A": 3.11, "Voronoi_volume_A3": 15.8, "from_the_nearest_Mo_site_A": 1.35}, "Ru_to_that_A": 3.0, "host_atoms_well_off_their_sites": 4, "over_the_lowest_form_eV": {"r²SCAN": 1.31}}], "lowest_form_over_the_lowest_state_of_Ru_here_eV": {"r²SCAN": 1.82, "PBEsol": 1.79, "RPBE": 1.66}, "main_hops": [{"hop": 1, "between_forms": ["F", "D"], "atoms_that_move_A": [["Mo", 1.85], ["Ru", 1.85], ["Mo", 1.02]], "Ru_at_the_top": {"height_A": 1.51, "neighbours_A": {"Mo": [2.3, 2.36, 2.52, 2.53, 2.61]}, "next_atom_beyond_those_A": 2.87, "Voronoi_volume_A3": 14.4, "Bader_charge_e": -0.93}, "top_over_its_two_ends_eV": {"r²SCAN": [0.4, 1.14]}, "top_over_the_lowest_form_eV": {"r²SCAN": 1.34}}, {"hop": 2, "between_forms": ["one that isn't listed", "G"], "atoms_that_move_A": [["Mo", 2.1], ["Ru", 1.32], ["Mo", 0.94]], "Ru_at_the_top": {"height_A": 0.49, "neighbours_A": {"Mo": [2.44, 2.45, 2.58, 2.58, 2.72, 2.79, 2.82, 2.83, 3.01]}, "next_atom_beyond_those_A": 3.29, "Voronoi_volume_A3": 15.3, "Bader_charge_e": -0.89}, "top_over_the_lowest_form_eV": {"r²SCAN": 1.42}}, {"hop": 3, "between_forms": ["A", "G"], "atoms_that_move_A": [["Ru", 1.7], ["Mo", 1.26], ["Mo", 0.82]], "Ru_at_the_top": {"height_A": 0.52, "neighbours_A": {"Mo": [2.41, 2.45, 2.5, 2.53]}, "next_atom_beyond_those_A": 2.82, "Voronoi_volume_A3": 16.0, "Bader_charge_e": -0.77}, "top_over_its_two_ends_eV": {"r²SCAN": [1.43, 0.35]}, "top_over_the_lowest_form_eV": {"r²SCAN": 1.43}}, {"hop": 4, "between_forms": ["E", "H"], "atoms_that_move_A": [["Mo", 1.68], ["Mo", 1.22], ["Mo", 0.93]], "Mo_at_the_top": {"height_A": 1.48, "neighbours_A": {"Mo": [2.36, 2.37]}, "next_atom_beyond_those_A": 2.61, "Voronoi_volume_A3": 16.2, "Bader_charge_e": -0.05}, "top_over_its_two_ends_eV": {"r²SCAN": [1.03, 0.12]}, "top_over_the_lowest_form_eV": {"r²SCAN": 1.43}}], "lowest_route_along_[1-10]": {"hops_in_a_repeat": 10, "repeat_A": {"[1-10]": 4.46, "[11-3]": 0.0}, "highest_hop": 4, "migration_barrier_eV": {"r²SCAN": 1.43, "PBEsol": 1.37, "RPBE": 1.35}}, "lowest_route_along_[11-3]": {"hops_in_a_repeat": 10, "repeat_A": {"[1-10]": 0.0, "[11-3]": 5.22}, "highest_hop": 1, "migration_barrier_eV": {"r²SCAN": 1.34, "PBEsol": 1.31, "RPBE": 1.25}}}], "result": {"in the perfect crystal": {"carried_in_r²SCAN_by": "Ru in place of Mo, with one Mo vacancy", "activation_energy_eV": {"r²SCAN": 3.93, "PBEsol": 3.76, "RPBE": 3.5}}, "along [1-10]": {"carried_in_r²SCAN_by": "Ru as an interstitial, or on a site beside an interstitial Mo atom", "activation_energy_eV": {"r²SCAN": 3.25, "PBEsol": 3.16, "RPBE": 3.0}}, "along [11-3]": {"carried_in_r²SCAN_by": "Ru as an interstitial, or on a site beside an interstitial Mo atom", "activation_energy_eV": {"r²SCAN": 3.16, "PBEsol": 3.1, "RPBE": 2.91}}, "segregation_energy_eV_negative_if_bound": {"r²SCAN": -1.33, "PBEsol": -1.25, "RPBE": -1.2}, "easiest_top_over_the_lowest_state_in_the_perfect_crystal_eV": {"r²SCAN": 1.84, "PBEsol": 1.85, "RPBE": 1.71}, "easiest_direction_less_the_perfect_crystal_eV": {"r²SCAN": -0.76, "PBEsol": -0.66, "RPBE": -0.59}, "agreement": "The methods agree on the sign. In r²SCAN, PBEsol and RPBE the activation energy is lower along the boundary. They span 0.17 eV, or 22% of the largest.", "with_the_segregation_energy_counted": {"about": "That difference plus the segregation energy is the change in the activation energy of the flux of Ru, while it's dilute and in equilibrium with the perfect crystal. A strongly bound one soon fills its sites, and then gains less.", "easiest_direction_less_the_perfect_crystal_eV": {"r²SCAN": -2.09, "PBEsol": -1.91, "RPBE": -1.79}, "agreement": "The methods agree on the sign. In r²SCAN, PBEsol and RPBE that flux has a lower activation energy along the boundary. They span 0.30 eV, or 14% of the largest."}, "second_code": "On the same structures and the relaxations' k-points, r²SCAN gives the easiest route a migration barrier of 1.39 eV in our DFT code and 1.39 eV in VASP, 0% apart.", "log10_rates": {"about": "The common logarithm of (kT/h) exp(−E/kT), per second, with that activation energy as E. The prefactor is assumed, and entropies and correlation are left out, so it may be off by a few powers of ten.", "at_100_C": {"easiest direction": {"r²SCAN": -29.8, "PBEsol": -29.0, "RPBE": -26.4, "spread": 3.4}, "perfect crystal": {"r²SCAN": -40.2, "PBEsol": -37.9, "RPBE": -34.4, "spread": 5.8}}, "at_400_C": {"easiest direction": {"r²SCAN": -10.5, "PBEsol": -10.1, "RPBE": -8.6, "spread": 1.9}, "perfect crystal": {"r²SCAN": -16.3, "PBEsol": -15.0, "RPBE": -13.1, "spread": 3.2}}}}, "structures": {"of": "Ru as an interstitial, or on a site beside an interstitial Mo atom, at the boundary, relaxed in r²SCAN", "cell_A": [[8.9117, 5.225, 0.0], [-8.9117, 5.225, 0.0], [0.0, 0.0, 25.9668]], "boundary_at_z_A": 12.98, "symbols": "Mo Mo Mo Mo Mo Mo Mo Mo Mo Mo Mo Mo Mo Mo Mo Mo Mo Mo Mo Mo Mo Mo Mo Mo Mo Mo Mo Mo Mo Mo Mo Mo Mo Mo Mo Mo Mo Mo Mo Mo Mo Mo Mo Mo Mo Mo Mo Mo Mo Mo Mo Mo Mo Mo Mo Mo Mo Mo Mo Mo Mo Mo Mo Mo Mo Mo Mo Mo Mo Mo Mo Mo Mo Mo Mo Mo Mo Mo Mo Mo Mo Mo Mo Mo Mo Mo Mo Mo Mo Mo Mo Mo Mo Mo Mo Mo Mo Mo Mo Mo Mo Mo Mo Mo Mo Mo Mo Mo Mo Mo Mo Mo Mo Mo Mo Mo Mo Mo Mo Mo Mo Mo Mo Mo Mo Mo Mo Mo Mo Mo Mo Mo Mo Mo Mo Mo Mo Mo Mo Mo Mo Mo Mo Mo Mo Mo Mo Mo Mo Mo Mo Mo Ru", "lowest_form_A": [[-4.46, 6.32, 0.65], [-2.23, 10.14, 0.96], [-4.46, 8.68, 1.87], [-4.46, 6.07, 24.1], [-2.23, 7.52, 25.01], [-4.46, 8.94, 25.31], [0.0, 1.1, 0.65], [2.23, 4.91, 0.96], [0.0, 3.46, 1.87], [0.0, 0.85, 24.1], [2.23, 2.3, 25.01], [0.0, 3.71, 25.31], [0.0, 6.32, 0.65], [2.23, 10.14, 0.96], [0.0, 8.68, 1.87], [0.0, 6.07, 24.1], [2.23, 7.52, 25.01], [0.0, 8.94, 25.31], [4.46, 6.32, 0.65], [6.68, 10.14, 0.96], [4.46, 8.68, 1.87], [4.46, 6.07, 24.1], [6.68, 7.52, 25.01], [4.46, 8.94, 25.31], [-2.23, 7.25, 2.44], [-4.45, 5.81, 3.14], [-2.23, 9.63, 3.77], [-4.46, 8.2, 4.47], [-2.22, 6.77, 5.12], [-4.44, 5.34, 5.79], [-2.23, 9.14, 6.46], [-4.44, 7.72, 7.12], [-2.22, 6.28, 7.81], [-4.44, 10.09, 8.47], [-2.23, 8.63, 9.15], [-4.42, 7.25, 9.78], [-2.24, 5.78, 10.51], [-4.43, 9.54, 11.08], [-2.26, 8.12, 12.01], [-4.53, 6.69, 12.32], [-4.44, 9.34, 13.63], [-2.25, 5.53, 14.01], [-4.4, 7.03, 14.88], [-2.2, 8.42, 15.46], [-4.44, 9.87, 16.16], [-2.22, 6.05, 16.8], [-4.44, 7.5, 17.51], [-2.22, 8.91, 18.16], [-4.46, 10.34, 18.83], [-2.22, 6.54, 19.5], [-4.45, 7.96, 20.17], [-2.23, 9.39, 20.85], [-4.46, 5.58, 21.49], [-2.23, 7.02, 22.2], [-4.46, 8.43, 22.83], [-2.23, 9.87, 23.53], [2.23, 2.03, 2.44], [-0.0, 0.59, 3.14], [2.23, 4.41, 3.76], [-0.0, 2.97, 4.47], [2.23, 1.55, 5.1], [-0.01, 0.11, 5.79], [2.23, 3.94, 6.46], [-0.0, 2.5, 7.12], [2.23, 1.08, 7.71], [-0.0, 4.87, 8.47], [2.24, 3.48, 9.13], [-0.02, 2.02, 9.78], [2.24, 0.78, 10.21], [-0.01, 4.31, 11.08], [2.23, 2.94, 12.01], [0.09, 1.46, 12.32], [-0.01, 4.12, 13.63], [2.23, 0.56, 14.39], [-0.05, 1.8, 14.88], [2.23, 3.25, 15.48], [-0.01, 4.65, 16.16], [2.23, 0.85, 16.91], [-0.01, 2.27, 17.51], [2.23, 3.7, 18.17], [0.0, 5.11, 18.83], [2.23, 1.32, 19.52], [-0.0, 2.74, 20.17], [2.23, 4.17, 20.85], [-0.0, 0.36, 21.49], [2.23, 1.79, 22.2], [-0.0, 3.2, 22.83], [2.23, 4.65, 23.53], [2.23, 7.25, 2.44], [0.0, 5.81, 3.14], [2.23, 9.62, 3.77], [0.0, 8.19, 4.48], [2.23, 6.78, 5.12], [0.0, 5.35, 5.8], [2.23, 9.13, 6.47], [0.01, 7.71, 7.15], [2.23, 6.3, 7.82], [-0.0, 10.08, 8.45], [2.23, 8.67, 9.2], [0.01, 7.22, 9.82], [2.23, 5.76, 10.55], [-0.08, 9.53, 11.05], [2.23, 7.65, 12.53], [-0.11, 6.63, 12.33], [0.0, 9.35, 13.66], [2.23, 5.48, 14.03], [0.02, 7.0, 14.86], [2.23, 8.43, 15.48], [-0.0, 9.87, 16.19], [2.23, 6.05, 16.81], [0.01, 7.49, 17.5], [2.23, 8.9, 18.17], [-0.01, 10.34, 18.85], [2.23, 6.54, 19.51], [-0.0, 7.96, 20.17], [2.23, 9.39, 20.85], [-0.0, 5.59, 21.49], [2.23, 7.02, 22.2], [-0.0, 8.43, 22.83], [2.23, 9.87, 23.53], [6.68, 7.25, 2.44], [4.46, 5.81, 3.14], [6.69, 9.63, 3.76], [4.45, 8.19, 4.48], [6.68, 6.77, 5.12], [4.46, 5.34, 5.8], [6.69, 9.14, 6.46], [4.46, 7.71, 7.15], [6.68, 6.28, 7.81], [4.47, 10.08, 8.45], [6.69, 8.63, 9.15], [4.46, 7.22, 9.82], [6.7, 5.78, 10.51], [4.55, 9.53, 11.05], [6.73, 8.12, 12.01], [4.57, 6.64, 12.33], [4.46, 9.35, 13.66], [6.71, 5.52, 14.0], [4.45, 7.0, 14.86], [6.66, 8.42, 15.46], [4.46, 9.87, 16.19], [6.68, 6.05, 16.8], [4.46, 7.48, 17.5], [6.68, 8.91, 18.16], [4.47, 10.34, 18.84], [6.68, 6.54, 19.5], [4.46, 7.96, 20.17], [6.69, 9.39, 20.85], [4.46, 5.59, 21.49], [6.68, 7.02, 22.2], [4.46, 8.43, 22.83], [6.68, 9.87, 23.53], [2.23, -0.42, 12.23]], "top_of_the_easiest_route_A": [[-4.46, 6.32, 0.65], [-2.23, 10.14, 0.96], [-4.46, 8.68, 1.87], [-4.46, 6.07, 24.1], [-2.23, 7.52, 25.01], [-4.46, 8.94, 25.31], [0.0, 1.1, 0.65], [2.23, 4.91, 0.96], [0.0, 3.46, 1.87], [0.0, 0.85, 24.1], [2.23, 2.3, 25.01], [0.0, 3.71, 25.31], [0.0, 6.32, 0.65], [2.23, 10.14, 0.96], [0.0, 8.68, 1.87], [0.0, 6.07, 24.1], [2.23, 7.52, 25.01], [0.0, 8.94, 25.31], [4.46, 6.32, 0.65], [6.68, 10.14, 0.96], [4.46, 8.68, 1.87], [4.46, 6.07, 24.1], [6.68, 7.52, 25.01], [4.46, 8.94, 25.31], [-2.23, 7.28, 2.44], [-4.46, 5.85, 3.13], [-2.23, 9.68, 3.76], [-4.46, 8.26, 4.47], [-2.23, 6.86, 5.11], [-4.45, 5.44, 5.8], [-2.23, 9.25, 6.44], [-4.46, 7.84, 7.12], [-2.22, 6.42, 7.81], [-4.45, 10.24, 8.45], [-2.22, 8.85, 9.06], [-4.47, 7.42, 9.77], [-4.47, 9.83, 11.11], [-2.22, 8.54, 11.6], [-4.59, 6.94, 12.34], [-4.33, 9.28, 13.65], [-2.22, 6.86, 13.38], [-4.46, 6.78, 14.98], [-2.23, 8.36, 15.6], [-4.51, 9.68, 16.19], [-2.23, 5.92, 16.87], [-4.47, 7.34, 17.52], [-2.23, 8.78, 18.19], [-4.47, 10.21, 18.84], [-2.23, 6.43, 19.52], [-4.46, 7.86, 20.18], [-2.23, 9.31, 20.85], [-4.46, 5.51, 21.5], [-2.23, 6.96, 22.2], [-4.46, 8.39, 22.83], [-2.23, 9.83, 23.53], [2.23, 2.06, 2.44], [-0.0, 0.63, 3.13], [2.23, 4.46, 3.77], [0.0, 3.04, 4.47], [2.23, 1.63, 5.11], [-0.0, 0.21, 5.79], [2.23, 4.03, 6.45], [0.0, 2.62, 7.13], [2.23, 1.2, 7.79], [0.0, 5.01, 8.46], [2.23, 3.59, 9.14], [0.01, 2.2, 9.8], [2.21, 0.74, 10.47], [0.01, 4.58, 11.11], [2.23, 3.14, 11.87], [-0.0, 1.71, 12.41], [0.01, 4.09, 13.63], [2.18, 0.24, 13.36], [0.06, 1.54, 14.95], [2.26, 3.0, 15.34], [0.03, 4.42, 16.22], [2.26, 0.66, 16.8], [0.01, 2.1, 17.51], [2.23, 3.54, 18.15], [-0.0, 4.98, 18.83], [2.23, 1.2, 19.5], [0.0, 2.64, 20.17], [2.22, 4.08, 20.84], [0.0, 0.29, 21.5], [2.23, 1.73, 22.2], [-0.0, 3.16, 22.83], [2.23, 4.61, 23.54], [2.23, 7.28, 2.44], [-0.0, 5.85, 3.13], [2.23, 9.68, 3.77], [0.0, 8.26, 4.47], [2.23, 6.86, 5.11], [-0.0, 5.44, 5.8], [2.24, 9.26, 6.46], [0.01, 7.84, 7.12], [2.24, 6.42, 7.79], [0.01, 10.24, 8.45], [2.24, 8.81, 9.14], [0.03, 7.42, 9.76], [2.26, 5.96, 10.47], [0.03, 9.83, 11.11], [2.24, 8.37, 11.87], [0.15, 6.94, 12.34], [-0.11, 9.28, 13.65], [2.29, 5.46, 13.36], [0.01, 6.78, 14.97], [2.2, 8.23, 15.34], [0.05, 9.68, 16.19], [2.2, 5.89, 16.8], [0.01, 7.34, 17.52], [2.23, 8.76, 18.15], [0.02, 10.21, 18.84], [2.22, 6.42, 19.5], [0.01, 7.86, 20.18], [2.23, 9.3, 20.84], [0.0, 5.51, 21.5], [2.23, 6.96, 22.2], [0.0, 8.39, 22.83], [2.23, 9.83, 23.54], [6.68, 7.29, 2.44], [4.46, 5.85, 3.13], [6.68, 9.68, 3.76], [4.45, 8.26, 4.47], [6.69, 6.86, 5.11], [4.46, 5.44, 5.79], [6.68, 9.26, 6.46], [4.46, 7.84, 7.13], [6.69, 6.44, 7.8], [4.46, 10.24, 8.46], [6.69, 8.83, 9.14], [4.46, 7.42, 9.8], [6.69, 6.04, 10.46], [4.46, 9.8, 11.11], [6.69, 8.43, 11.88], [4.47, 6.93, 12.4], [4.44, 9.3, 13.63], [6.69, 5.59, 13.35], [4.4, 6.76, 14.95], [6.68, 7.91, 15.42], [4.42, 9.65, 16.23], [6.68, 5.84, 16.83], [4.44, 7.32, 17.51], [6.68, 8.74, 18.14], [4.46, 10.2, 18.84], [6.68, 6.43, 19.52], [4.45, 7.86, 20.17], [6.68, 9.3, 20.85], [4.45, 5.52, 21.5], [6.68, 6.96, 22.2], [4.46, 8.39, 22.83], [6.68, 9.83, 23.53], [-2.22, 6.02, 10.48], [-2.23, 4.85, 14.5]]}, "run_times": ["search for forms and paths on the learned potential PET-MAD, 28 runs (127 to 153 atoms): 2 to 2,681 s each on 8 vCPUs (AMD EPYC, AMD EPYC 9755).", "search for forms and paths on the learned potential PET-MAD, 2 runs (151 to 153 atoms): 2,906 to 8,321 s each on 16 vCPUs (AMD EPYC 9755).", "force constants on the learned potential PET-MAD, from which DFT's optimiser starts, 21 runs (151 to 153 atoms): 64 to 284 s each on 8 vCPUs (AMD EPYC 9755).", "r²SCAN relaxations of forms, paths and saddles in our DFT code, 29 runs (151 to 153 atoms): 30 to 210 s each on one H100.", "r²SCAN single point, with a search for lower electronic states, in our DFT code, 29 runs (127 to 153 atoms): 34 to 91 s each on one H100.", "PBEsol stresses of the perfect crystal, for its lattice, in our DFT code (1 atoms): 5 s on 16 vCPUs (AMD EPYC).", "PBEsol single point, with a search for lower electronic states, in our DFT code, 13 runs (127 to 153 atoms): 22 to 41 s each on one H100.", "RPBE stresses of the perfect crystal, for its lattice, in our DFT code (1 atoms): 4 s on 16 vCPUs (AMD EPYC).", "RPBE single point, with a search for lower electronic states, in our DFT code, 13 runs (127 to 153 atoms): 18 to 34 s each on one H100.", "r²SCAN single point, with a search for lower electronic states, in our DFT code (152 atoms): 46 s on one H200.", "r²SCAN relaxations of forms, paths and saddles in our DFT code, 6 runs (127 to 128 atoms): 231 to 1,369 s each on 8 vCPUs (AMD EPYC 9755).", "r²SCAN single point, with a search for lower electronic states, in our DFT code (128 atoms): 265 s on 16 vCPUs (AMD EPYC).", "PBEsol single point, with a search for lower electronic states, in our DFT code (128 atoms): 26 s on one H200.", "RPBE single point, with a search for lower electronic states, in our DFT code (128 atoms): 15 s on one H200."]}